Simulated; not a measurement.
{"formula": "Sr5Ga2Sb", "space_group": "I4/mcm", "property": "electric field gradients and quadrupole couplings", "method": {"name": "r²SCAN", "program": "dft", "known_error": "In our tests on 74 crystals, none a known magnet or with a U, 83 quadrupole couplings lay typically 10% from the measured ones, but small ones can be far off, and in four salts with nearly degenerate d orbitals Fe's Mössbauer splittings were mostly 1.6 to 3 times too large."}, "notes": ["The gradients are for atoms at rest. Vzz is the tensor's principal value of largest size. A coupling is the size of eQVzz/h, for the isotope's tabulated quadrupole moment Q (Stone, IAEA, INDC(NDS)-0833, 2021). A site's number counts its element's sites in the structure's order.", "Spin–orbit coupling is left out, which can move the gradients at and beside Sb. In our tests it moved some heavy elements' by next to nothing, and Bi's in Bi₂Se₃ by over half.", "The gradients are those of the magnetic state, whose order, uneven filling of the orbitals or slight distortion can give a site a gradient or an asymmetry that the structure's symmetry forbids. Where it makes a site's atoms differ, the largest is given. An NQR line leaves out the hyperfine field of that order, which would split it."], "caution": "Some of these results are doubtful; see the notes after them.", "structure": {"cell": {"a": 8.505, "c": 15.508}, "sites": [["Sr", "4c", 0, 0, 0], ["Sr", "16l", 0.1751, 0.6751, 0.1405], ["Ga", "8h", 0.3926, 0.8926, 0], ["Sb", "4a", 0, 0, 0.25]], "relaxed_in": "r²SCAN", "starting_structure": "a calculated one from the Alexandria database"}, "values": {"sites": {"Sr1": {"Vzz_1e21_V_per_m2": 7.08, "asymmetry": 0.0, "isotope": "87Sr", "quadrupole_coupling_size_MHz": 52.2, "highest_NQR_line_MHz": 8.7}, "Sr2": {"Vzz_1e21_V_per_m2": -2.52, "asymmetry": 0.32, "isotope": "87Sr", "quadrupole_coupling_size_MHz": 18.6, "highest_NQR_line_MHz": 3.07}, "Ga": {"Vzz_1e21_V_per_m2": 4.16, "asymmetry": 0.65, "isotope": "69Ga", "quadrupole_coupling_size_MHz": 17.2, "highest_NQR_line_MHz": 9.18}, "Sb": {"Vzz_1e21_V_per_m2": 3.03, "asymmetry": 0.0, "Vzz_axis": "along c (towards a neighbouring Sr)", "isotope": "121Sb", "quadrupole_coupling_size_MHz": 39.7, "highest_NQR_line_MHz": 11.9}}}, "ground_state": {"method": "r²SCAN", "program": "dft", "energy_above_hull_meV_per_atom": 3, "magnetic_order": "ferromagnetic", "kind_of_order_is_decided_in_this_method": false}, "notes_on_the_results": {"notes": ["By Löwdin's projections, Sb's p orbital along the axis of Vzz holds 1.31 electrons, and the two across it 1.34 each on average. These counts move charge from anions to cations, so they compare only between sites with like neighbours, and to about 0.03 electron. In our tests an imbalance of under 0.2 electron followed the gradient poorly.", "At Sr1, Sr2 and Ga, a coarser mesh of k-points may change the gradient by up to a quarter, or by 0.04 × 10²¹ V/m² where it is small.", "The remaining notes are on the crystal's structure and ground state.", "The magnetic order is undecided, since the lowest states are too close to rank with confidence. DFT often gives a metal weak moments that the real one lacks, so this one's may not be real."]}, "run_times": {"this_property": ["r²SCAN single point with electric field gradients, 2 runs (16 atoms, spin-polarised): 54 s (200 k-points) and 78 s (392 k-points) on 16 vCPUs (AMD EPYC).", "r²SCAN single point (16 atoms, 200 k-points, spin-polarised): 55 s on 16 vCPUs (AMD EPYC).", "Together these used 50 vCPU-minutes."]}}